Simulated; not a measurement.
{"step": "Al(CH3)* → Al* + CH3*", "covered_by": "Cl*, 7 in the cell, or 7.5 a nm²", "face": "NiAl(110)", "about": "Part of a network of reactions for the thermal atomic layer deposition of NiAl on itself. The slab was cut from the crystal at rev-vdW-DF2's lattice (a = 2.881 Å), and is 6.2 Å thick, with its lowest 50% of atoms held and Al and Ni outermost. In rev-vdW-DF2 it had the lowest surface energy of 8 endings of 5 low-index faces that aren't polar, each in its smallest cell, at chemical potentials midway between those of the film's equilibria with its two neighbouring solids. In rev-vdW-DF2's tests of this slab with Cl, CO and an adatom, a finer k-mesh than the energies' moved an energy of adsorption by up to 0.02 eV (1.2%), a wider cell (where the site was the same) by 0.01 eV (1.1%), and more held layers by 0.04 eV (2.9%), where the percentages are of those energies' mean size.", "method": "Plane-wave PAW DFT in our DFT code. rev-vdW-DF2 made the structures and vibrations, from starts that learned potentials proposed, and r²SCAN+rVV10, optB88-vdW and RPBE are single points on those structures. optB88-vdW is close kin to rev-vdW-DF2, so their agreement shows little. RPBE has no dispersion, so it binds large fragments too weakly, to the slab and to each other. A star marks what is adsorbed. Energies are electronic, with no zero-point energy unless they say so. PET-MAD ran with D3 dispersion. The slab is Al32Ni32, with its lowest 32 atoms held, in a cell of 0.94 nm² by 25 Å, with a dipole correction. Its k-mesh is 2×2 shifted for structures and 3×3 for energies, which are extrapolated from a Gaussian smearing of 0.2 eV. Each energy had a search for lower electronic states. rev-vdW-DF2's also tested for a magnet, and the other methods have spin only where it found one. In a bond or a structure the slab's atoms are marked (s) and the layer's (l), and z is from the slab's highest atom under the layer alone. Atoms count as bonded within 1.22 times the sum of their covalent radii plus 0.1 Å, and hollows of different stacking aren't told apart. Wavenumbers are with the slab held still, so by the reduced mass the stretch of a bond to one of its atoms is too low, by up to about half where that atom is much the lighter. The layer is held still too, so the stretch of a heavy atom's bond to one of its light atoms can be several times too low. The layer's copies are spectators, and whatever the equation names is added to them. Every structure has that same count, which stay whole on the slab but are arranged anew, and its energy is taken against the layer alone, as its own search arranged it, which needn't be the lowest way. What is added can squeeze the spectators into the rest of a small cell, which can cost more than on a wide face at this coverage. Only a metal atom that is added, bare or in a complex, may bond to spectators, and not if one of its ligands is their like. Any other bond to one counts as another species, and so as another step. Whether such a layer would form, or last at a process's temperature, isn't tested here. Each reactant and product is at its lowest found, in a cell of its own with the whole layer.", "the_layer_alone_in_rev-vdW-DF2": {"copies_by_their_bonds": {"Cl to 2 Al and 1 Ni": 7}}, "search": "The learned potential PET-MAD began 36 scans and 80 guesses with the bonds half made, tried tops in 64 further arrangements of the spectators, and refined the lowest.", "known_errors": ["Against 15 barriers of small molecules on Ru, Rh, Ir and NiAl, derived from measurements (three are those of functionals that match molecular beams, one of them RPBE), the mean absolute error was 0.41 eV (46% of the mean size) in rev-vdW-DF2, 0.50 (55%) in r²SCAN+rVV10, 0.35 (39%) in optB88-vdW and 0.16 (18%) in RPBE. On average rev-vdW-DF2 put the 7 from the gas 0.56 eV (77%) too low, the 5 splittings on the surface 0.29 eV (31%) too low and the 3 recombinations 0.28 eV (22%) too high. In rev-vdW-DF2, 29 differences between them of over 0.2 eV (0.87 on average) were 58% off, and 86% had the right sign. So rev-vdW-DF2 missed our pass mark (0.2 eV and 25%, with differences under 50% off and 85% right in sign). RPBE met it. Trends between faces are barely tested. No measured case had a halogen, a precursor or a large ligand, or was on Mo or a silicide.", "In all 26 whole reactions that were checked against tabulated enthalpies (of metal halides, carbonyls and RuO₄), all four methods put the way from the gaseous precursor to the film too far uphill, by a mean 1.6 to 1.9 eV a molecule (47% to 57% of the mean size). Their spread doesn't show this error, and how it's shared among the steps is unknown.", "That check is of clean faces. Among spectators only two values were checked, water's binding among O on Ru and CO's barrier to burning among O on Rh (with 0.44 of a layer, against the measured 0.5), and the mean absolute error was 0.18 eV (20% of the mean size) in rev-vdW-DF2, 0.33 (37%) in r²SCAN+rVV10, 0.18 (21%) in optB88-vdW and 0.27 (30%) in RPBE. These are too few for a pass.", "A lower arrangement may exist. A fragment that is no step's reactant has seldom had such a start.", "Of 161 random states and tops on covered faces, a search twice as long from another seed found one lower by over 0.1 eV for 29 (18%), by 1.12 eV at most, and only a higher one for 25. It found one for 1 of the 2 that had none.", "In 14 random cases with no spin in the narrower cells, VASP's r²SCAN+rVV10 gave the saddles' heights over their two ends within 0.008 eV of this program's on average (1.0% of their mean size), and 0.04 eV at worst."], "outcome": "Its barrier is unknown, which doesn't show that the step is slow. The search with the potential found no path from these reactants to these products. That may mean that the layer leaves it no room or reacts with it, or only that the search failed.", "run_times": ["a search for a fragment's layers with the learned potential PET-MAD (80 atoms): 1,263 s on 16 vCPUs (AMD EPYC).", "anneals by molecular dynamics, and relaxations with a learned potential, and not DFT (71 atoms): 109 s on one shared H100.", "relaxations with a learned potential, and not DFT (71 atoms): 2 s on one shared H100.", "rev-vdW-DF2 relaxation of a slab in our DFT code, 4 runs (71 atoms): 41 to 51 s each on 16 vCPUs (AMD EPYC).", "rev-vdW-DF2 single point on a slab in our DFT code, with a search for lower electronic states (71 atoms): 230 s on 16 vCPUs (AMD EPYC).", "a search for a fragment's poses with the learned potential PET-MAD (69 atoms): 110 s on 16 vCPUs (AMD EPYC).", "a search for a step's saddles with the learned potential PET-MAD, 2 runs (69 to 76 atoms): 898 to 1,692 s each on 16 vCPUs (AMD EPYC, Intel Xeon).", "a search for a fragment's poses among spectators with the learned potential PET-MAD (76 atoms): 269 s on 16 vCPUs (Intel Xeon)."]}